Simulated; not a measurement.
{"formula": "HgV4Cl8", "space_group": "C2/m", "property": "effective masses", "method": {"name": "r²SCAN+U without spin–orbit coupling or phonons, as the bare bands' conductivity masses, averaged over each edge's carriers at 300 K", "program": "The DFT code and BoltzTraP2 26.3.1"}, "notes": ["A carrier's mass is the harmonic mean over directions.", "The distance to the next band is the least at one k-point, among the states within 0.1 eV of the edge.", "The masses are averaged over magnetic domains.", "The moments are held in their order, which a real crystal may have lost at 300 K. Another order, even of nearly the same energy, can halve or double a heavy mass.", "Values are capped at 50 mₑ. A heavier mass is only rough, and the interpolation's noise can make it far too light.", "These masses can depend strongly on the U, and with the same U two codes differed by a quarter in one of our tests. Real carriers in such a crystal may hop as small polarons, which are left out.", "The remaining notes are on the crystal's structure and ground state.", "In our tests on five chlorides and bromides, the gap in r²SCAN with a U was up to 1.5 eV too narrow.", "r²SCAN+U can choose the wrong magnetic order, or give one to a crystal that really has none."], "caution": "Some of these results are doubtful; see the notes after them.", "values": {"electron_mass_mₑ": 8.1, "electron_masses_by_direction_mₑ": {"along b": 5.4, "at 18° from the normal to the ab plane": 6.8, "at 18° from a": 25}, "electron_density_of_states_mass_mₑ": 7.3, "effective_density_of_conduction_states_at_300_K_per_cm3": 5e+20, "distance_to_the_next_conduction_band_of_its_spin_eV": 0.01, "hole_mass_mₑ": 1.3, "hole_masses_by_direction_mₑ": {"along b": 0.43, "at 19° from the normal to the ab plane": "over 50", "at 19° from a": "over 50"}, "hole_density_of_states_mass_mₑ": 5.0, "effective_density_of_valence_states_at_300_K_per_cm3": 2.8e+20, "distance_to_the_next_valence_band_of_its_spin_eV": 0.3}, "structure": {"cell": {"a": 17.772, "b": 3.638, "c": 12.258, "beta": 131.07}, "sites": [["Hg", "2a", 0, 0, 0], ["V", "4i", 0.1479, 0, 0.4703], ["V", "4i", 0.3358, 0, 0.1731], ["Cl", "4i", 0.0393, 0, 0.7348], ["Cl", "4i", 0.2917, 0, 0.9313], ["Cl", "4i", 0.3349, 0, 0.6529], ["Cl", "4i", 0.3648, 0, 0.4038]], "relaxed_in": "r²SCAN+U (U = 1 eV on V)", "starting_structure": "a calculated one from the Alexandria database"}, "ground_state": {"method": "r²SCAN+U", "program": "dft", "energy_above_hull_meV_per_atom": 41, "magnetic_order": "antiferromagnetic"}, "notes_on_the_results": {"notes": ["Holes: 0.43 mₑ along b, 160 at 19° from the normal to the ab plane and 340 at 19° from a, with a harmonic mean of 1.30. Their density-of-states mass, with all bands and valleys, is 4.95 mₑ. At the edge's own wavevector, the next band of its spin lies 0.52 eV lower. Among the states within 0.1 eV of the edge, that vertical distance falls to about 0.30 eV.", "The magnetic cell is twice as large as the crystal's primitive cell. That folds the bands, so the next band can be the same one, brought from another wavevector.", "The remaining notes are on the crystal's structure and ground state.", "In its magnetic order, a distortion strains the crystal by up to 0.3% and shifts atoms by up to 0.02 Å, which is averaged out in the structure that is given."], "on_the_method": {"known_error": "We have no test on magnets or on bands as narrow as its electrons', whose masses depend strongly on the functional and the U, and whose real carriers often hop as small polarons."}}, "run_times": {"this_property": ["r²SCAN+U single point with band energies, 6 runs (26 atoms, 72 k-points, spin-polarised): from 14 s (bands at 1 k-point) to 1.8 min (bands at 320 k-points) on 16 vCPUs (AMD EPYC), summing to 6.3 min.", "BoltzTraP2, band interpolation and Boltzmann transport (26 atoms, 22 bands, 584 irreducible k-points): 7 s on 4 vCPUs (AMD EPYC).", "Together these used 1.7 vCPU-hours."]}}